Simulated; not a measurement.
{"formula": "Sr2GeS4", "space_group": "Pnma", "property": "Bader charges", "method": {"name": "r²SCAN+rVV10, with Bader's analysis of the density", "program": "our DFT code", "known_error": "In our tests on over 100 crystals, our DFT code's and VASP's mean charges of an element differed by 0.01 e in the median, and by about 0.3 e at most, in perchlorates, where our DFT code's match a calculation with all the electrons."}, "notes": ["A Bader charge is not an oxidation state: in a salt it's usually smaller, and in an alloy it also counts how the atoms share the space.", "Our own script averages the atoms' charges, and gives any maximum of the density on a bond between two like atoms of a non-metal or metalloid to those atoms.", "The remaining notes are on the crystal's structure and ground state.", "The gap in r²SCAN+rVV10 is typically 20 to 30% too narrow, by our tests."], "caution": "The crystal's structure or ground state is in some doubt; see the notes after the results.", "structure": {"cell": {"a": 14.098, "b": 8.725, "c": 6.47}, "sites": [["Sr", "4a", 0, 0, 0], ["Sr", "4c", 0.223, 0.25, 0.4736], ["Ge", "4c", 0.4042, 0.25, 0.9071], ["S", "4c", 0.051, 0.25, 0.7221], ["S", "4c", 0.4089, 0.25, 0.247], ["S", "8d", 0.1706, 0.5491, 0.2709]], "relaxed_in": "r²SCAN+rVV10", "starting_structure": "a calculated one from the Open Quantum Materials Database"}, "values": {"mean_charges_e": {"Sr": 1.57, "Ge": 1.46, "S": -1.15}, "mean_basin_volumes_Å3": {"Sr": 19.7, "Ge": 13.1, "S": 36.2}}, "ground_state": {"method": "r²SCAN+rVV10", "program": "our DFT code", "energy_above_hull_meV_per_atom": 23, "magnetic_order": "none"}, "notes_on_the_results": {"notes": ["The remaining notes are on the crystal's structure and ground state.", "The crystal lies 23 meV per atom above another structure of this formula, one from the Materials Project in space group P2_1/m."]}, "run_times": {"this_property": ["Our DFT code, r²SCAN+rVV10 single point with Bader charges (28 atoms, 48 k-points): 29 s on 16 vCPUs (AMD EPYC)."]}}